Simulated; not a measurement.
{"formula": "Pd2AuSn", "space_group": "Fm-3m", "property": "relaxed structure and formation energy", "method": {"name": "r²SCAN", "program": "dft", "known_error": "On alloys and other crystals with few anions or none in our tests, it missed measured formation enthalpies by 0.05 eV per atom and volumes by 1.5% on average. Its competing phases and elements may have used any of our builds. Put on one zero, their energies agreed within 0.13 meV per atom in nine of ten, but about one magnetic run in fifty ended in another state."}, "notes": ["A learned potential took the relaxation's first steps, and DFT finished it. No distortion of lower symmetry was looked for, except any that an order of spins or orbitals brings, so the crystal may be unstable against one.", "The values with spin–orbit coupling rest on a further run, with no atom moved. All the others leave it out.", "The hull is built from a list of measured and predicted phases of these elements, in the same method. Most of those were relaxed by a learned potential and then loosely by DFT, which in a few left the potential's cell as it was.", "In our tests the cohesive energies of 22 transition metals missed by 0.4 eV per atom on average, and a compound carries its elements' errors in proportion.", "The states at the Fermi level are averaged over about 0.1 eV.", "The formation energy is relative to fcc Pd (ferromagnetic in r²SCAN, unlike the real metal; the moments lower that metal by about 10 meV per Pd atom), fcc Au and grey Sn.", "Our list of phases has no other structure of this formula, so none was compared.", "r²SCAN puts grey tin, the reference for Sn, about 0.1 eV per atom too far below white tin, the metal (against the real difference in Mehl et al., arXiv:2010.07168). So a metal's formation energy can be about 0.1 eV too high for each Sn atom, as our fit to measured intermetallics also finds, with a wide scatter. That changes its energy above the hull only where elemental Sn is a competing phase."], "values": {"formation_energy_eV_per_atom": -0.364, "energy_above_hull_meV_per_atom": 31, "cohesive_energy_eV_per_atom": 4.09, "band_gap_eV": 0.0, "states_at_fermi_level_per_eV_per_atom": 0.36, "unenhanced_sommerfeld_coefficient_mJ_per_K2_per_mol_of_atoms": 0.86, "density_g_per_cm3": 13.04, "volume_Å3_per_atom": 16.82, "magnetic_order": "none", "formation_energy_with_spin_orbit_eV_per_atom": -0.36, "band_gap_with_spin_orbit_eV": 0.0, "states_at_fermi_level_with_spin_orbit_per_eV_per_atom": 0.37, "dimensions_of_bonding": 3, "is_polar": false, "nearest_neighbours_Å": {"Pd–Au": 2.8, "Pd–Sn": 2.8}, "neighbours": {"Pd": "4 Au at 2.80 Å, 4 Sn at 2.80 Å and 6 Pd at 3.23 Å", "Au": "8 Pd at 2.80 Å and 6 Sn at 3.23 Å", "Sn": "8 Pd at 2.80 Å and 6 Au at 3.23 Å"}, "lowest_mixture_of_other_formulas": [{"formula": "Pd2Sn", "space_group": "Pnma", "share_of_atoms": 0.75, "formation_energy_eV_per_atom": -0.528, "structure_is_from": "the Materials Project"}, {"formula": "Au", "share_of_atoms": 0.25}], "energy_above_that_mixture_meV_per_atom": 31}, "structure": {"cell": {"a": 6.457}, "sites": [["Pd", "8c", 0.25, 0.25, 0.25], ["Au", "4a", 0, 0, 0], ["Sn", "4b", 0.5, 0.5, 0.5]], "relaxed_in": "r²SCAN", "before_relaxation": {"source": "a calculated one from the Alexandria database", "space_group": "Fm-3m", "cell": {"a": 6.516}, "sites": [["Pd", "8c", 0.25, 0.25, 0.25], ["Au", "4a", 0, 0, 0], ["Sn", "4b", 0.5, 0.5, 0.5]]}}, "notes_on_the_results": {"notes": ["The relaxed crystal is itself among the listed phases, one from Alexandria.", "No lower state came from starting with parallel spins."]}, "run_times": {"relaxation_and_ground_state": ["The learned potential PET-MAD, first guess at the structure, which DFT may not use (4 atoms): 11 s on 4 vCPUs (AMD EPYC).", "r²SCAN single point, 4 runs (4 atoms): from 5 s to 6 s (both of those: 8×8×8 k-mesh, spin-polarised, light settings) on 4 vCPUs (AMD EPYC), summing to 22 s.", "r²SCAN relaxation, 2 runs (4 atoms): 7 s (8×8×8 k-mesh, 5 steps) and 13 s (15×15×15 k-mesh, 4 steps) on 4 vCPUs (AMD EPYC).", "r²SCAN single point with band energies (4 atoms, 9×9×9 k-mesh, bands at 132 k-points): 8 s on 4 vCPUs (AMD EPYC).", "r²SCAN single point with density of states (4 atoms, 13×13×13 k-mesh): 9 s on 4 vCPUs (AMD EPYC).", "r²SCAN+SOC single point with density of states (4 atoms, 13×13×13 k-mesh): 11 s on 16 vCPUs (AMD EPYC).", "Together these used 7.6 vCPU-minutes."]}}